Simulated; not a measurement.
{"formula": "TlLa5S8", "space_group": "I-4", "property": "band gap", "method": {"name": "HSE06, without phonons or spin–orbit coupling, but for the values that name the coupling", "program": "dft", "known_error": "In our tests on 150 semiconductors to which it gave 1 to 4 eV, HSE06 missed the measured gap by 0.3 eV on average, and was up to about 1 eV too narrow in ionic ones."}, "notes": ["The change that spin–orbit coupling makes to the gap is from HSE06 made self-consistent with it.", "Coordinates of k are in the reciprocal axes of the conventional cell."], "values": {"band_gap_eV": 2.13, "gap_type": "indirect", "valence_top_at": "zone-boundary point k = (0.5, 0.5, 0)", "conduction_bottom_at": "Γ", "least_direct_gap_eV": 2.55, "least_direct_gap_at": "zone-boundary point k = (0.5, 0.5, 0)", "band_gap_with_spin_orbit_eV": 2.12, "least_direct_gap_with_spin_orbit_eV": 2.52}, "structure": {"cell": {"a": 8.886, "c": 8.743}, "sites": [["Tl", "2a", 0, 0, 0], ["La", "2c", 0, 0.5, 0.25], ["La", "8g", 0.1346, 0.2525, 0.6299], ["S", "8g", 0.0741, 0.1842, 0.3136], ["S", "8g", 0.0777, 0.3373, 0.9476]], "relaxed_in": "r²SCAN", "starting_structure": "a calculated one from the Materials Project"}, "ground_state": {"method": "r²SCAN", "program": "dft", "energy_above_hull_meV_per_atom": 10, "band_gap_eV": 1.71, "band_gap_with_spin_orbit_eV": 1.7, "magnetic_order": "none"}, "run_times": {"this_property": ["HSE06 single point with band energies (14 atoms, 3×3×3 k-mesh, bands at 3 k-points): 21 s on 16 vCPUs (AMD EPYC).", "HSE06 single point (14 atoms, 16 k-points): 14 s on 16 vCPUs (Intel Xeon).", "HSE06+SOC single point (14 atoms, 16 k-points): 2.0 min on 16 vCPUs (Intel Xeon).", "Together these used 42 vCPU-minutes."]}}